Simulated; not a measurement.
{"formula": "Li3Y2PaTe6", "space_group": "C2/m", "property": "band gap", "method": {"name": "HSE06, without phonons or spin–orbit coupling", "program": "dft", "known_error": "In our tests HSE06 left no gap in two magnets that are measured to have one of about 1 eV or more."}, "notes": ["The calculation keeps the crystal's symmetry, so it could miss a gap that needs orbitals or charges to order, or atoms to pair.", "The remaining notes are on the crystal's structure and ground state.", "Few compounds of Pa have been made, so a missing competing phase is likelier than usual.", "A partly filled 5f shell has several states in r²SCAN, and a calculation can end in one that is up to 0.1 eV per atom above the lowest, with another gap and another ranking of the magnetic orders. In our tests, r²SCAN's volumes for metals with moments on uranium, plutonium or americium ran from 6% too small to 15% too large.", "The ground state's moments on protactinium are the spins alone, without the orbital moments that spin–orbit coupling brings. The real moments on protactinium, and their order, may be quite different, and in many such metals they vanish.", "DFT can miss strong correlation in the 5f bands of protactinium, so the real states at the Fermi level may be quite different.", "r²SCAN+rVV10 can give a metal moments that are too large, or that the real one lacks, and can choose the wrong order."], "values": {"band_gap_eV": 0.0}, "structure": {"cell": {"a": 7.498, "b": 12.965, "c": 7.481, "beta": 109.53}, "sites": [["Li", "2a", 0, 0, 0], ["Li", "4g", 0, 0.3334, 0], ["Y", "4h", 0, 0.1674, 0.5], ["Pa", "2d", 0, 0.5, 0.5], ["Te", "4i", 0.2493, 0, 0.7588], ["Te", "8j", 0.2449, 0.1681, 0.2407]], "relaxed_in": "r²SCAN+rVV10", "starting_structure": "a calculated one from the Alexandria database"}, "ground_state": {"method": "r²SCAN+rVV10", "program": "dft", "energy_above_hull_meV_per_atom": 29, "band_gap_eV": 0.0, "band_gap_with_spin_orbit_eV": 0.0, "magnetic_order": "antiferromagnetic"}, "run_times": {"this_property": ["HSE06 single point with band energies, 2 runs (24 atoms, 18 k-points, bands at 11 k-points, spin-polarised): 15 to 29 min each on 32 vCPUs.", "PBEsol+U single point, 3 runs (24 atoms, 4 k-points, spin-polarised): 35 s to 3.2 min each on 4 vCPUs (Intel Xeon), summing to 5.7 min.", "PBEsol+U single point (24 atoms, 4 k-points, spin-polarised): 2.2 min on 16 vCPUs (Intel Xeon).", "PBEsol+U search for the lowest filling of the orbitals (24 atoms, 4 k-points, spin-polarised, light settings): 3.0 min on 4 vCPUs (Intel Xeon).", "Together these used 24 vCPU-hours."]}}